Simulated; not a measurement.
{"formula": "TlHgSnBr5", "space_group": "C2/c", "property": "relaxed structure and formation energy", "method": {"name": "r²SCAN+rVV10", "program": "our DFT code"}, "notes": ["A learned potential took the relaxation's first steps, and DFT finished it. No distortion of lower symmetry was looked for, except any that an order of spins or orbitals brings, so the crystal may be unstable against one.", "The values with spin–orbit coupling rest on a further run, with no atom moved. All the others leave it out. In our tests on six compounds, our DFT code and VASP differed by 0.01 eV per atom on average in the coupling's effect on the formation energy.", "The hull is built from a list of measured and predicted phases of these elements, in the same method. Most of those were relaxed by a learned potential and then loosely by DFT, which in a few left the potential's cell as it was.", "Without spin–orbit coupling, which lowers free atoms of Tl, Pb, Bi and Po, the cohesive energy is too high.", "A label such as Br1 counts that element's sites, in the structure's order.", "Our list of phases has no other structure of this formula, so none was compared.", "Without spin–orbit coupling, the gap in r²SCAN+rVV10 of a halide of Tl or Pb is typically about 10% too narrow."], "structure": {"cell": {"a": 9.4, "b": 12.574, "c": 10.301, "beta": 112.26}, "sites": [["Tl", "4e", 0, 0.3551, 0.25], ["Hg", "4e", 0, 0.6751, 0.25], ["Sn", "4a", 0, 0, 0], ["Br", "4e", 0, 0.1009, 0.25], ["Br", "8f", 0.1356, 0.212, 0.6144], ["Br", "8f", 0.1811, 0.4347, 0.9708]], "relaxed_in": "r²SCAN+rVV10", "before_relaxation": {"source": "a calculated one from the Alexandria database", "space_group": "C2/c", "cell": {"a": 9.735, "b": 13.008, "c": 10.769, "beta": 113.49}, "sites": [["Tl", "4e", 0, 0.3415, 0.25], ["Hg", "4e", 0, 0.6799, 0.25], ["Sn", "4a", 0, 0, 0], ["Br", "4e", 0, 0.0894, 0.25], ["Br", "8f", 0.1256, 0.21, 0.6132], ["Br", "8f", 0.1798, 0.4442, 0.9486]]}}, "values": {"formation_energy_eV_per_atom": -0.699, "energy_above_hull_meV_per_atom": 85, "cohesive_energy_eV_per_atom": 2.45, "band_gap_eV": 1.8, "gap_is_direct": false, "least_direct_gap_eV": 1.86, "density_g_per_cm3": 5.44, "volume_Å3_per_atom": 35.21, "magnetic_order": "none", "formation_energy_with_spin_orbit_eV_per_atom": -0.671, "band_gap_with_spin_orbit_eV": 1.78, "least_direct_gap_with_spin_orbit_eV": 1.84, "dimensions_of_bonding": 3, "is_polar": false, "nearest_neighbours_Å": {"Hg–Br": 2.63, "Sn–Br": 2.87, "Tl–Br": 3.2}, "neighbours": {"Tl": "5 Br (1 at 3.20, 2 at 3.28 and 2 at 3.48 Å) [4 more Br at 3.92 to 3.99 Å]", "Hg": "4 Br (2 at 2.63 and 2 at 2.65 Å) [HgBr₄ tetrahedron, angles 96 to 117°]", "Sn": "6 Br (2 at 2.87, 2 at 3.00 and 2 at 3.01 Å) [SnBr₆ octahedron, angles 79 to 101°]", "Br1": "2 Sn at 2.87 Å (128° apart) and 1 Tl at 3.20 Å", "Br2": "1 Hg at 2.63 Å, 1 Sn at 3.00 Å and 1 Tl at 3.28 Å", "Br3": "1 Hg at 2.65 Å, 1 Sn at 3.01 Å (Hg–Br–Sn 121°) and 1 Tl at 3.48 Å"}, "lowest_mixture_of_other_formulas": [{"formula": "Tl2SnBr6", "space_group": "P2_1/c", "share_of_atoms": 0.562, "formation_energy_eV_per_atom": -0.897, "structure_is_from": "Alexandria"}, {"formula": "HgBr", "space_group": "I4/mmm", "share_of_atoms": 0.25, "formation_energy_eV_per_atom": -0.492, "structure_is_from": "the Materials Project"}, {"formula": "SnBr2", "space_group": "Pnma", "share_of_atoms": 0.188, "formation_energy_eV_per_atom": -0.832, "structure_is_from": "the Materials Project"}], "energy_above_that_mixture_meV_per_atom": 85}, "notes_on_the_results": {"notes": ["Through its 5 Br, Tl shares edges with 1 Hg and 2 Sn, and corners with 2 Hg and 2 Sn. Through its 4 Br, Hg shares an edge with 1 Tl, and corners with 2 Tl and 4 Sn. Through its 6 Br, Sn shares edges with 2 Tl, and corners with 2 Tl, 4 Hg and 2 Sn (Sn–Br–Sn 128°).", "The formation energy is relative to hcp Tl, solid Hg, grey Sn and solid Br₂.", "No moments survive from a start with parallel spins.", "The band gap is indirect, from a point near k = (0.66, 0, −0.02) to Γ. The least direct gap lies at the zone-boundary point k = (0.5, 0.5, 0). Here k is in the reciprocal axes of the conventional cell."], "on_the_method": {"known_error": "On compounds with a large volume per atom in our tests, it missed measured formation enthalpies by 0.06 eV per atom and volumes by 1.7% on average. Its competing phases and elements may have used any of our builds. Put on one zero, their energies agreed within 0.13 meV per atom in nine of ten, but about one magnetic run in fifty ended in another state."}}, "run_times": {"relaxation_and_ground_state": ["The learned potential PET-MAD, first guess at the structure, which DFT may not use (16 atoms): 10 s on 4 vCPUs (Intel Xeon).", "Our DFT code, r²SCAN+rVV10 single point (16 atoms, 18 k-points, spin-polarised): 15 s on 16 vCPUs (Intel Xeon).", "Our DFT code, r²SCAN+rVV10 single point (16 atoms, 12 k-points): 13 s on 4 vCPUs (Intel Xeon).", "Our DFT code, r²SCAN+rVV10 relaxation, 2 runs (16 atoms): 13 s (84 k-points, 2 steps) and 24 s (18 k-points, 8 steps) on 16 vCPUs (Intel Xeon).", "Our DFT code, r²SCAN+rVV10 single point with band energies, 3 runs (16 atoms, 18 k-points): from 6 s (bands at 10 k-points) to 17 s (bands at 45 k-points) on 16 vCPUs, summing to 35 s.", "Our DFT code, r²SCAN+rVV10+SOC single point with band energies (16 atoms, 12 k-points, bands at 10 k-points): 17 s on 16 vCPUs (Intel Xeon).", "Together these used 29 vCPU-minutes."]}}